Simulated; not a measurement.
{"formula": "CaZr2S4", "space_group": "Cmcm", "property": "orbital make-up of the electronic states", "method": {"name": "r²SCAN, with Löwdin's projections of the states", "program": "our DFT code", "known_error": "In our tests on 61 crystals, our DFT code and VASP agreed within 0.05 eV on a centre and 1 point on a share nine times in ten, but another choice of orbitals often changes a share by 10 to 60% of itself, and typically moves a centre by 0.1 eV, or by 0.3 for an early metal's d and 0.7 for a metal's p."}, "notes": ["Our DFT code projects the states on free atoms' orbitals, made orthogonal by Löwdin's method, and our own script averages over energy, so counts and shares are approximate.", "A shell's centre is the mean energy of the middle 80% of its filled states, over all its element's atoms, and its marks are the means around their 10% and 90% points. Its count includes its share of the bonds, so a formally empty shell has one too.", "Energies are from the Fermi level, and states are counted down to −17 eV. A shell may have gaps between its marks, so its centre is a mean and needn't be a level. Weight in a distant band can pull a mark far out, and the centre too.", "Densities of states are of both spins, and are converged to about 5%, except beside narrow peaks and in dips. Those at the Fermi level are averaged over about 0.1 eV, so beside a steep edge they take in its tail.", "The rest of the states lies in shells that aren't named, such as most elements' outer s, or in no orbital, as between the atoms. Most metals' empty p shells aren't projected on, so their neighbours' counts and shares take in part of that weight.", "The empty d shell of Ca is projected on for the shares, and not for the counts.", "The d shell of Ca is wide enough to take in part of the neighbours' states, so its weight at the Fermi level can be too high."], "values": {"filled_shells": {"Zr 4d": {"electrons_per_atom": 2.9, "centre_eV": null, "lower_mark_eV": null, "upper_mark_eV": -0.3}, "S 3p": {"electrons_per_atom": 4.8, "centre_eV": -4.61, "lower_mark_eV": -6.3, "upper_mark_eV": -3.0}}, "states_at_the_fermi_level_per_eV_per_atom": 0.36, "mean_states_per_eV_per_atom_in_ranges_from_the_fermi_level": {"−1.5 to 0 eV": 0.17, "−0.3 to 0 eV": 0.33, "0 to 0.3 eV": 0.42, "0 to 1.5 eV": 0.71}, "shares_at_the_fermi_level_percent": {"Zr 4d": 78, "S 3p": 14, "Ca 3d": 2, "the rest": 7}, "states_at_the_fermi_level_per_eV_per_atom_of_its_element": {"Ca 3d": 0.041, "Zr 4d": 0.98, "S 3p": 0.085}}, "structure": {"cell": {"a": 3.733, "b": 12.102, "c": 12.897}, "sites": [["Ca", "4c", 0, 0.1184, 0.25], ["Zr", "8f", 0, 0.3743, 0.0625], ["S", "4a", 0, 0, 0], ["S", "4c", 0, 0.4475, 0.25], ["S", "8f", 0, 0.2713, 0.6159]], "relaxed_in": "r²SCAN", "starting_structure": "a calculated one from the Alexandria database"}, "ground_state": {"method": "r²SCAN", "program": "our DFT code", "energy_above_hull_meV_per_atom": 66, "magnetic_order": "none"}, "notes_on_the_results": {"notes": ["Part of Zr 4d lies far down, among the s bands, which pull its lower mark down to −10.5 eV, and can pull its centre too, which comes out at −4.18 eV, so neither is given as a value.", "Within 1.5 eV of the Fermi level the density of states, per eV and atom and averaged over about 0.1 eV, is highest (1.13) at +1.40 eV. Within 1.5 eV of the Fermi level it is lowest (0.080) at −0.85 eV."]}, "run_times": {"this_property": ["Our DFT code, r²SCAN single point with density of states, 2 runs (14 atoms, 300 k-points, 1,620-point k-mesh for the density of states): 39 s each on 16 vCPUs (AMD EPYC).", "Of these, the runs added for the analysis of the shells (methods run: r²SCAN) used 10 vCPU-minutes.", "Of these, the runs added for the analysis of the Fermi level (methods run: r²SCAN) used 10 vCPU-minutes.", "A calculation may also rest on runs that weren't added for it."]}}